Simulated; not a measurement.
{"formula": "AgCl", "space_group": "Fm-3m", "property": "the gap and the moments in a hybrid functional", "method": {"name": "a hybrid functional, starting from the crystal as relaxed in r²SCAN", "program": "dft", "settings": {"hybrid": "PBE0"}, "run_in": "PBE0", "as_run": ["The DFT code calculated the crystal as relaxed in r²SCAN, with no atom moved, in PBE0, which has 25% exact exchange at every range, with the rest of exchange and correlation from PBE."], "in_general": "Bands and any moments are made self-consistent in the hybrid from the ground state's magnetic order, with atoms held and without spin–orbit coupling. The less a crystal screens, the more exact exchange it needs. In our tests against 125 nonmagnetic solids' measured gaps, HSE06 was mostly nearer where PBE0 gave under 5 eV, which averaged 0.5 too wide. PBE0 was nearer above. Beyond 6.5 eV both fell short. The DFT code gives the levels and the moments, and our own scripts find the band edges among them."}, "notes": ["The DFT code calculated the crystal as relaxed in r²SCAN, with no atom moved, in PBE0, which has 25% exact exchange at every range, with the rest of exchange and correlation from PBE."], "values": {"band_gap_by_PBE0_in_eV": 3.1}, "structure": {"cell": {"a": 5.545}, "sites": [["Ag", "4a", 0, 0, 0], ["Cl", "4b", 0.5, 0.5, 0.5]], "relaxed_in": "r²SCAN", "starting_structure": "a measured one from the Crystallography Open Database"}, "notes_on_the_results": {"notes": ["Band gap (PBE0): 3.10 eV, indirect, from L to Γ. The least direct gap is 5.24 eV, at a point near k = (0.11, 0.11, 0). r²SCAN's own gap is 1.48 eV, and its least direct gap is 3.56 eV. Here k is in the reciprocal axes of the conventional cell."]}, "run_times": {"this_calculation": ["PBE0 single point with band energies (2 atoms, 7×7×7 k-mesh, bands at 2 k-points): 9 s on 16 vCPUs (Intel Xeon)."]}}